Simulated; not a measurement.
{"formula": "Ga2AsSe4", "space_group": "P4/nnc", "property": "band gap under pressure", "method": {"name": "r²SCAN+rVV10, from cells of slightly less and more volume with the shape and atoms relaxed, at 0 K", "program": "dft", "known_error": "In our tests of r²SCAN on nine mostly stiff crystals without moments, the gap's dE/d ln V was on average 1.0 eV from the measured one and its dE/dP 7 meV per GPa, though a soft crystal's error per GPa can be many times that."}, "notes": ["The remaining notes are on the crystal's structure and ground state.", "The gap in r²SCAN+rVV10 is typically 20 to 30% too narrow, by our tests."], "caution": "Some of these results are doubtful; see the notes after them.", "values": {"gap_slope_with_pressure_meV_per_GPa": -10.3, "gap_slope_with_log_volume_eV": 0.3, "least_direct_gap_slope_with_log_volume_eV": null, "hydrostatic_bulk_modulus_GPa": 29.1}, "structure": {"origin_choice": 2, "cell": {"a": 7.45, "c": 12.554}, "sites": [["Ga", "4c", 0.25, 0.75, 0.75], ["Ga", "4d", 0.25, 0.75, 0], ["As", "4e", 0.25, 0.25, 0.1425], ["Se", "16k", 0.0743, 0.5757, 0.6264]], "relaxed_in": "r²SCAN+rVV10", "starting_structure": "a guess, made by putting other elements into another crystal's structure, and relaxing or resizing it with learned potentials"}, "ground_state": {"method": "r²SCAN+rVV10", "program": "dft", "energy_above_hull_meV_per_atom": 43, "band_gap_eV": 1.75, "magnetic_order": "none"}, "notes_on_the_results": {"notes": ["With 2% less and more volume (steps of 0.02 in ln V), and the shape and atoms relaxed, the pressure changes by +0.62 and −0.55 GPa, which is a bulk modulus of 29.1 GPa. Each 1% of volume changes a by 0.42% and c by 0.17%.", "The r²SCAN+rVV10 gap changes by −6 meV when squeezed and by +6 meV when stretched, so dE/d ln V is 0.30 eV and dE/dP is −10.3 meV per GPa.", "The least direct gap changes by −8 meV when squeezed and by −14 meV when stretched. Those make no single slope. The squeezed side alone gives a dE/d ln V of 0.39 eV and the stretched side −0.69, and neither counts as a result.", "A slope of under 1 eV in the volume is within the method's error, so even its sign is unsure."]}, "run_times": {"this_property": ["r²SCAN+rVV10 relaxation in a fixed cell, 5 runs (28 atoms, 75 k-points): from 26 s (1 step) to 40 s (4 steps) on 16 vCPUs (Intel Xeon), summing to 2.8 min.", "r²SCAN+rVV10 single point with band energies, 3 runs (28 atoms, 18 k-points, bands at 24 k-points): 17 to 24 s each on 16 vCPUs (Intel Xeon), summing to 64 s.", "Together these used 61 vCPU-minutes."]}}